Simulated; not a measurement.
{"material": "amorphous Al₃₇Ta₃₅Hf₂₈ oxide", "nominal_atomic_percent": {"Al": 12.37, "Hf": 9.36, "O": 66.56, "Ta": 11.71}, "how_its_cells_were_made": "The learned potential PET-MAD-S 1.6 cooled 6 melts of about 100 atoms (starting temperature 4100 to 4500 K) at 90 to 99 K/ps, with its pressure corrected to DFT's, to 45% of their starting temperature, and then to 300 K in a few ps. VASP, in r²SCAN+rVV10 without spin, then relaxed each glass's atoms and volume at 0 K. Springs kept the hot anions from pairing. So fast a quench leaves more disorder than a real glass has, and the composition may really crystallise or unmix.", "cells": 6, "density": {"method": "The volume that VASP's r²SCAN+rVV10 gave after the learned potential's quench.", "known_error": "It was 4% from the measured density (root mean square) in 45 oxide glasses and dense films.", "g_per_cm3": 6.88}, "thermal_conductivity": {"method": "Calculated by the harmonic theory of Allen and Feldman, in r²SCAN+rVV10 without spin, by our plane-wave PAW DFT code. That relaxed each cell's atoms again at its volume, to 0.003 eV/Å, and found its force constants by perturbation theory, at 500 eV and Γ. They were interpolated to 4×4×4 wavevectors, with the long-ranged forces of the Born charges. A mode's diffusivity sums its couplings to the others by the heat flux, and we gave that sum's delta function a Gaussian's standard deviation of 1.2 to 1.3 meV, which is four spacings of the lower half of the modes. The modes have Bose–Einstein statistics, and the structure is frozen at every temperature. Anharmonicity, the long free paths of sound waves, any electrons' heat and a film's interfaces are left out.", "known_error": "It usually reads low, and it failed its check on films. For about 55 bulk oxide glasses at room temperature, it gave a median 0.8 of the measured value, and 0.65 to 1.1 for eight in ten. About a quarter of those were measured as diffusivities, which we multiplied by our own heat capacities. For 19 oxide and nitride films the median was 0.8 too, but that range was 0.5 to 1.6, and it predicted the changes between one laboratory's films no better than assuming none. In–Zn and In–Ga–Zn oxides read 0.45 to 0.75, and no oxide of Hf or Zr could be checked. Other temperatures are nearly unchecked, and the cold values can be much lower still, as Si₃N₄'s was at 100 K.", "numerical_tests": "In tests on three to fourteen oxide cells each, other k-points, a higher cutoff or HSE06 moved the value at 300 K by under 2%. Twice the atoms moved Al₂O₃'s by 2%, and SiO₂'s by −1 ± 8%. VASP's force constants, with our own sum, agreed within 3% in two cells.", "cautions": ["Some of these results are doubtful; see the notes after them."], "at_300_k_w_per_m_k": 0.777, "its_standard_error_over_the_cells": 0.04, "by_cell_at_300_k_w_per_m_k": {"1": 0.626, "2": 0.88, "3": 0.844, "4": 0.768, "5": 0.701, "6": 0.845}, "thermal_diffusivity_at_300_k_mm2_per_s": 0.329, "by_temperature_w_per_m_k": {"100 K": 0.364, "150 K": 0.513, "200 K": 0.627, "250 K": 0.713, "300 K": 0.777, "400 K": 0.862, "500 K": 0.911, "600 K": 0.942}, "notes_on_the_results": {"cautions": ["In cells 2 and 5, some interpolated modes away from Γ are imaginary, and are left out."]}}, "minimum_thermal_conductivity": {"method": "Cahill and Pohl's formula, for comparison, with the speeds of sound from Voigt's averages of VASP's r²SCAN+rVV10 elastic constants. For those a learned potential proposed how the ions follow a strain.", "known_error": "For about 75 oxides and nitrides, the value at 300 K was a median 1.0 times the measured one, and 0.7 to 1.6 for eight in ten. Such cells' Young's moduli average about a fifth under the measured ones, so the speeds are probably a tenth low.", "longitudinal_and_transverse_speeds_km_per_s": [4.82, 2.56], "at_300_k_w_per_m_k": 0.92, "at_high_temperature_w_per_m_k": 1.0}, "thermodynamics": {"method": "Our harmonic sums over the same r²SCAN+rVV10 modes of our DFT code, at constant volume.", "known_error": "They weren't checked against measurements. They leave out anharmonicity, expansion, the glass transition and the configurational entropy.", "heat_capacity_j_per_g_k": {"100 K": 0.134, "150 K": 0.204, "200 K": 0.262, "250 K": 0.307, "300 K": 0.342, "400 K": 0.389, "500 K": 0.416, "600 K": 0.434}, "vibrational_entropy_at_300_k_j_per_k_and_mole_of_atoms": 18.1, "zero_point_energy_mev_per_atom": 76.9}, "vibrations": {"method": "Our sums over the same harmonic r²SCAN+rVV10 modes and Allen–Feldman diffusivities of our DFT code, with the cells pooled. A participation ratio is 1 where all atoms share a mode's energy equally.", "known_error": "They weren't checked against measurements. In four cells of various glasses, VASP's wavenumbers agreed within about 5 cm⁻¹ (root mean square). So small a cell describes the lowest band poorly, and overstates a localised mode's participation ratio.", "columns": ["per cent of the modes", "their mean diffusivity in mm²/s", "per cent of the conductivity at 300 K", "their mean participation ratio at Γ", "per cent of the infrared intensity at Γ, by the Born charges of every cell"], "by_wavenumber_per_cm": {"0 to 100": [8.5, 0.551, 19.7, 0.21, 0.6], "100 to 200": [15.8, 0.346, 22.3, 0.3, 3.5], "200 to 300": [14.8, 0.321, 17.9, 0.4, 10.5], "300 to 400": [14.0, 0.313, 14.9, 0.38, 14.2], "400 to 500": [12.3, 0.261, 9.5, 0.32, 13.9], "500 to 600": [10.2, 0.233, 5.9, 0.28, 17.4], "600 to 700": [8.9, 0.252, 4.5, 0.25, 18.7], "700 to 800": [6.7, 0.284, 3.1, 0.23, 11.4], "800 to 900": [5.1, 0.252, 1.6, 0.16, 5.3], "900 to 1000": [3.4, 0.168, 0.6, 0.09, 4.0], "1000 to 1100": [0.4, 0.064, 0.0, 0.03, 0.6]}}, "dielectric_response": {"method": "Perturbation theory in r²SCAN+rVV10 by our DFT code, on a shifted 2×2×2 mesh, with the ions' part from the harmonic modes at Γ. One soft mode can dominate that part in a cell, so these are medians over every cell.", "known_error": "These weren't themselves checked against measurements. In 356 oxide cells both constants were a median 2% above those of a method in VASP, whose static constant erred by about 25% against measured oxides. That one was 1.6 to 1.8 times too high for five of nine films with much La or Zr, and only 0.4 to 0.6 of the four highest measured constants, those of Nb₂O₅, SrTa₂O₆, LaLuO₃ and a bismuth borate.", "electronic_dielectric_constant": 3.86, "static_dielectric_constant": 14.6, "mean_born_charges_e": {"Al": 3.07, "Hf": 5.01, "O": -2.25, "Ta": 5.52}}, "run_times": ["r²SCAN+rVV10 relaxation, perturbation theory with a field and Allen–Feldman sums in our DFT code, 6 runs (99 to 101 atoms): 559 to 700 s each on 16 vCPUs (AMD EPYC)."]}